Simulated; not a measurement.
{"material": "LaNiBN", "space_group": "P4/nmm (129)", "method": "Plane-wave PAW DFT in our DFT code, on a perfect, fully ordered crystal, which may really be disordered, or stable only at another pressure or temperature. The main method, r²SCAN, relaxed it at 0 K within its space group, and searched its primitive cell for a lower electronic or magnetic state. Its Fermi surface is in r²SCAN, PBEsol, LAK (the meta-GGA of Lebeda, Aschebrock and Kümmel), HSE06 and r²SCAN with spin–orbit coupling, all from that structure and any moments, with no further search. Spin–orbit coupling is left out unless it's named. The interpolated bands were cut into sheets at a row of energies, for a thermal mean at 295 K, and Chambers's formula was summed over the electrons' semiclassical orbits on them, without magnetic breakdown. Except in any section on phonons, the scattering isn't calculated. Every state is assumed to have either the same mean free path λ or the same relaxation time, whose size then cancels from the weak-field Hall coefficient. In r²SCAN with spin–orbit coupling the sheets are the program's coarser ones, since the run with the usual ones failed. The Hall tensors for assumed scattering in r²SCAN with spin–orbit coupling, at 295 K, and any bands' parts of them, come instead from further runs, in which our own code summed the weak-field limit of Chambers's formula over the sheets' triangles, with no orbits. Those sheets were cut at the usual accuracy, though in r²SCAN with spin–orbit coupling without the program's optional refinement.", "definitions": "The Hall tensor R is that of E = (R B) × J, and is negative for electrons. Its mean is a third of its trace. The Hall density is 1/|eR|, from that mean, and counts the carriers only for a single round pocket. ρλ is the resistivity times an equal path, and its mean is that of the mean conductivity. The Hall mobility is the size of the mean R over the mean resistivity, so in an anisotropic metal it mixes directions. It's left out where the anisotropy is extreme, or puts it above the mobility for every choice of axes. The ballistic conductance is per area of the named plane. x lies along a, y in the plane of a and b, and z at right angles to both.", "tests": "Our tests, as shares of a Hall tensor's largest component (or of 0.5e-10 m³/C, if that is more), for assumed scattering: in the main method, finer meshes and sheets moved about 4,000 metals' tensors at 0 K by a median 0.3%, about one in 100 by over 10%, and the worst by 56%. Our own sum over the triangles stands in for the orbits where the usual sheets failed, where ρλ differs over tenfold between directions, or where the tensors at 0 and 295 K lie very far apart. In PBEsol, VASP with BoltzTraP2 repeated 131 cells of up to 8 atoms within a median 2.5% for equal paths and 5% for equal times, though a tenth were over about 20% off, and the worst 73%. The finer settings moved the mean transverse magnetoresistance at 100 T nm by a median 0.3% of itself and up to 20%, where it's over 0.001%. HSE06's k-mesh is twice as coarse as the others', and neither it nor the phonons' meshes were tested.", "lab_check": "Our Hall coefficients missed their lab check, which was fixed beforehand for equal paths. In 15 nonmagnetic compounds at room temperature, two of them silicides and none an aluminide, the main method's differed from the measured ones by a median 59%, with one sign wrong, and 5 of 14 elements' signs were wrong too. For equal times the compounds' differed by 57%, with no sign wrong. With the phonons' own scattering they differed by 39%, with no sign wrong, in the 14 that gave a value. Most of the measurements are of films or were read off figures, and three doubtful ones were left out. Other studies of three of our worst misses, which we looked for only afterwards, differ from those used by up to tenfold and lie nearer to ours, so these figures may overstate our errors up to twofold.", "doubts": ["Some of these results are doubtful; see the notes after them."], "with_the_phonons'_scattering": "Its phonons weren't calculated, so its stability is unchecked too.", "Hall_coefficient_at_295_K_for_assumed_scattering_1e-10_m3_C": {"r²SCAN": {"equal_mean_free_paths": {"field along a": -2.99, "field along c": -0.077, "mean": -2.02}, "equal_relaxation_times": {"field along a": -2.1, "field along c": -0.594, "mean": -1.6}}, "PBEsol": {"equal_mean_free_paths": {"field along a": -3.2, "field along c": -0.131, "mean": -2.17}, "equal_relaxation_times": {"field along a": -2.12, "field along c": -0.686, "mean": -1.64}}, "LAK": {"equal_mean_free_paths": {"field along a": -2.59, "field along c": -0.04, "mean": -1.74}, "equal_relaxation_times": {"field along a": -2.04, "field along c": -0.626, "mean": -1.57}}, "HSE06": {"equal_mean_free_paths": {"field along a": -2.27, "field along c": -0.047, "mean": -1.53}, "equal_relaxation_times": {"field along a": -1.73, "field along c": -0.763, "mean": -1.41}}, "r²SCAN with spin–orbit coupling": {"equal_mean_free_paths": {"field along a": -3.09, "field along c": -0.081, "mean": -2.09}, "equal_relaxation_times": {"field along a": -2.1, "field along c": -0.596, "mean": -1.6}}}, "its_mean_for_equal_paths": {"sign": "All 5 methods with a value have it negative, though they share that assumption.", "range_across_methods_1e-10_m3_C": 0.64, "as_percent_of_their_mean_size": 34.0}, "from_that_mean": {"r²SCAN": {"sign": "as of electrons", "Hall_density_1e22_per_cm3": 3.09, "Hall_density_per_atom": 0.401, "Hall_mobility_for_each_nm_of_path_cm2_V_s": 1.68}, "PBEsol": {"sign": "as of electrons", "Hall_density_1e22_per_cm3": 2.87, "Hall_density_per_atom": 0.373, "Hall_mobility_for_each_nm_of_path_cm2_V_s": 1.8}, "LAK": {"sign": "as of electrons", "Hall_density_1e22_per_cm3": 3.59, "Hall_density_per_atom": 0.466, "Hall_mobility_for_each_nm_of_path_cm2_V_s": 1.4}, "HSE06": {"sign": "as of electrons", "Hall_density_1e22_per_cm3": 4.09, "Hall_density_per_atom": 0.531, "Hall_mobility_for_each_nm_of_path_cm2_V_s": 1.13}, "r²SCAN with spin–orbit coupling": {"sign": "as of electrons", "Hall_density_1e22_per_cm3": 2.99, "Hall_density_per_atom": 0.388, "Hall_mobility_for_each_nm_of_path_cm2_V_s": 1.71}}, "by_band_in_r²SCAN_for_equal_paths": {"about": "The bands near the Fermi level, upwards in energy, but for those with next to no part. Two that a screw axis sticks together on a face of the zone count as one.", "bands": [{"percent_of_the_conductivity": 81.1, "part_of_the_mean_Hall_coefficient_1e-10_m3_C": -0.171}, {"percent_of_the_conductivity": 18.9, "part_of_the_mean_Hall_coefficient_1e-10_m3_C": -1.85}]}, "magnetoresistance": {"about": "The rise of the resistivity in a field, in % and to no finer than 0.001, for equal paths. It depends only on the field times the path. A mean is over fields and currents along x, y and z. These values have no lab check.", "transverse_mean": {"r²SCAN": {"100 T nm": 1.5, "1000 T nm": 35.0}, "PBEsol": {"100 T nm": 1.7, "1000 T nm": 36.0}, "LAK": {"100 T nm": 1.6, "1000 T nm": 35.0}, "HSE06": {"100 T nm": 1.6, "1000 T nm": 32.0}, "r²SCAN with spin–orbit coupling": {"100 T nm": 1.5, "1000 T nm": 35.0}}, "longitudinal_mean": {"r²SCAN": {"100 T nm": 0.68, "1000 T nm": 14.0}, "PBEsol": {"100 T nm": 0.76, "1000 T nm": 15.0}, "LAK": {"100 T nm": 0.67, "1000 T nm": 13.0}, "HSE06": {"100 T nm": 0.7, "1000 T nm": 13.0}, "r²SCAN with spin–orbit coupling": {"100 T nm": 0.6, "1000 T nm": 12.0}}, "in_r²SCAN_at_100_T_nm": {"field along x": {"current along x": 0.55, "current along y": 0.38, "current along z": 3.5}, "field along y": {"current along x": 0.38, "current along y": 0.55, "current along z": 3.5}, "field along z": {"current along x": 0.69, "current along y": 0.69, "current along z": 0.93}}}, "Fermi_surface": {"r²SCAN": {"rho_lambda_1e-16_ohm_m2": {"along a": 10.1, "along c": 19.6, "mean": 12.1}, "mean_speed_1e5_m_s": 5.31, "ballistic_conductance_1e15_S_m2": {"(001)": 0.465, "(100)": 0.69, "(110)": 0.696, "(101)": 0.654, "(111)": 0.67}}, "PBEsol": {"rho_lambda_1e-16_ohm_m2": {"along a": 10.1, "along c": 19.6, "mean": 12.1}, "mean_speed_1e5_m_s": 5.2, "ballistic_conductance_1e15_S_m2": {"(001)": 0.465, "(100)": 0.689, "(110)": 0.698, "(101)": 0.652, "(111)": 0.671}}, "LAK": {"rho_lambda_1e-16_ohm_m2": {"along a": 10.5, "along c": 19.7, "mean": 12.4}, "mean_speed_1e5_m_s": 5.38, "ballistic_conductance_1e15_S_m2": {"(001)": 0.457, "(100)": 0.664, "(110)": 0.675, "(101)": 0.632, "(111)": 0.65}}, "HSE06": {"rho_lambda_1e-16_ohm_m2": {"along a": 11.1, "along c": 24.7, "mean": 13.6}, "mean_speed_1e5_m_s": 6.85, "ballistic_conductance_1e15_S_m2": {"(001)": 0.391, "(100)": 0.621, "(110)": 0.637, "(101)": 0.58, "(111)": 0.611}}, "r²SCAN with spin–orbit coupling": {"rho_lambda_1e-16_ohm_m2": {"along a": 10.2, "along c": 20.3, "mean": 12.2}, "mean_speed_1e5_m_s": 5.28, "ballistic_conductance_1e15_S_m2": {"(001)": 0.453, "(100)": 0.682, "(110)": 0.694, "(101)": 0.647, "(111)": 0.667}}}, "at_0_K": {"Hall_coefficient_1e-10_m3_C": {"r²SCAN": {"equal_mean_free_paths": {"field along a": -3.22, "field along c": -0.01, "mean": -2.15}, "equal_relaxation_times": {"field along a": -2.04, "field along c": -0.552, "mean": -1.54}}}, "largest_change_of_a_component_with_finer_meshes_and_sheets_in_r²SCAN": {"equal_mean_free_paths": {"1e-10_m3_C": 0.011, "percent_of_the_largest_component": 0.3}, "equal_relaxation_times": {"1e-10_m3_C": 0.006, "percent_of_the_largest_component": 0.3}}}, "copper_calculated_likewise": {"Hall_coefficient_at_295_K_1e-10_m3_C": {"with_the_phonons'_scattering": {"r²SCAN": -0.399, "PBEsol": -0.389, "RPBE": -0.477}, "equal_mean_free_paths": {"r²SCAN": -0.357, "PBEsol": -0.358, "LAK": -0.35, "HSE06": -0.375}, "equal_relaxation_times": {"r²SCAN": -0.452, "PBEsol": -0.453, "LAK": -0.444, "HSE06": -0.472}}, "transverse_magnetoresistance_at_100_T_nm_percent": {"r²SCAN": 0.027, "PBEsol": 0.027, "LAK": 0.027, "HSE06": 0.028}}, "structure_in_r²SCAN": {"conventional_cell": {"lengths_A": [3.7423, 3.7423, 7.4138], "angles_deg": [90.0, 90.0, 90.0]}, "primitive_vectors_A": [[3.7423, 0.0, 0.0], [0.0, 3.7423, 0.0], [0.0, 0.0, 7.4138]], "fractional_sites": [["La", 0.5, 0.0, 0.3223], ["La", 0.0, 0.5, 0.6777], ["Ni", 0.0, 0.0, 0.0], ["Ni", 0.5, 0.5, 0.0], ["B", 0.5, 0.0, 0.8601], ["B", 0.0, 0.5, 0.1399], ["N", 0.5, 0.0, 0.6649], ["N", 0.0, 0.5, 0.3351]]}, "notes_on_the_results": {"doubts": ["In HSE06 the program warned of a possible lower state, with a gap or unpaired spins, though true metals can get that warning too. None was searched for."]}, "run_times": ["r²SCAN relaxation of the crystal, with a search for lower electronic states, in our DFT code (8 atoms): 136 s on 32 vCPUs (AMD EPYC 9755).", "r²SCAN Fermi sheets at 295 K, with their orbits in a magnetic field, in our DFT code (8 atoms): 109 s on 16 vCPUs (Intel Xeon).", "r²SCAN Fermi sheets at 0 K, with their orbits in a magnetic field, in our DFT code, 2 runs (8 atoms): 35 to 42 s each on 16 vCPUs (AMD EPYC, Intel Xeon).", "PBEsol Fermi sheets at 295 K, with their orbits in a magnetic field, in our DFT code (8 atoms): 79 s on 16 vCPUs (AMD EPYC 9R45).", "LAK Fermi sheets at 295 K, with their orbits in a magnetic field, in our DFT code (8 atoms): 80 s on 16 vCPUs (AMD EPYC).", "HSE06 Fermi sheets at 295 K, with their orbits in a magnetic field, in our DFT code (8 atoms): 333 s on 16 vCPUs (Intel Xeon).", "r²SCAN with spin–orbit coupling Fermi sheets at 295 K, with their orbits in a magnetic field, in our DFT code, in which at least one calculation stopped for want of memory: 99 s on 16 vCPUs (Intel Xeon).", "r²SCAN with spin–orbit coupling Fermi sheets at 295 K, with their orbits in a magnetic field, in our DFT code (8 atoms): 42 s on 16 vCPUs (AMD EPYC).", "r²SCAN with spin–orbit coupling Fermi sheets at 295 K, for the sum over their triangles, in our DFT code (8 atoms): 51 s on 16 vCPUs (AMD EPYC)."]}